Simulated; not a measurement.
{"series": "Hf0.5Zr0.5O2 with 2n Al on cation sites and n anion vacancies, in a cell of 32 formula units, as a (111) film at +2% strain", "what_changes": "the number n", "about": "These values are gathered from the members' own records, and the series may have further members that aren't given here. A pair of members is compared in the methods that have both. The methods disagree on it if two put it in opposite orders, each by more than any stated margin, and it's otherwise too close to tell if one is within that margin. Signs are counted likewise. A percentage is null where the mean size is within the margin. Agreement between methods doesn't show that they're right.", "quantities": [{"quantity": "the monoclinic (P2₁/c) phase's energy over that of the polar phase in the film's named orientation, in meV per formula unit"}, {"quantity": "the best-oriented polar phase's energy over that of the polar phase in the film's named orientation, in meV per formula unit"}, {"quantity": "the polar phase's gap, in eV", "methods_and_checks": ["DFT, from structures that the learned potential PET-MAD proposed. Each semilocal functional has its own relaxations, and any other method is a single point on those of r²SCAN+rVV10. A film is a bulk cell, strained from its own composition's stress-free polar phase. The gap counts a defect's level. The nearest checks against measurements follow. The HSE06 gap, against a film of Hf0.5Zr0.5O2: 6% too high on 1 value (mark 10%). This met our marks."], "agreement": {"margin": 0.03, "all methods": {"on_each_pair's_order": {"agree": 1, "disagree": 0}}}}, {"quantity": "the barrier to uniform reversal by the tetragonal structure, in meV per formula unit"}, {"quantity": "the barrier to uniform reversal across the cation planes, in meV per formula unit"}, {"quantity": "the barrier on the lowest free path found, in meV per formula unit"}, {"quantity": "the polarisation that reverses by the tetragonal structure, in μC/cm²", "methods_and_checks": ["DFT, from structures that the learned potential PET-MAD proposed. Each semilocal functional has its own relaxations, and any other method is a single point on those of r²SCAN+rVV10. A film is a bulk cell, strained from its own composition's stress-free polar phase. The nearest checks against measurements follow, for r²SCAN+rVV10. The polarisation by the tetragonal route, against spontaneous ones inferred from Y-doped HfO2 films: 12% off on 3 values (mark 20%). This met our marks. That polarisation, against √3 times the remanent one of (111) HfO2 films with Ce, Y or Zr: 2.1 times as large on 5 values (mark 20%); the changes are 46% off; 2 of 2 go the right way. This missed our marks. A remanent value counts only the part of a film that is polar and switches."], "agreement": {"margin": 0.3, "all methods": {"on_each_pair's_order": {"agree": 1, "disagree": 0}}}}, {"quantity": "the polarisation that reverses across the cation planes, in μC/cm²", "methods_and_checks": ["DFT, from structures that the learned potential PET-MAD proposed. Each semilocal functional has its own relaxations, and any other method is a single point on those of r²SCAN+rVV10. A film is a bulk cell, strained from its own composition's stress-free polar phase. The nearest checks against measurements follow, for r²SCAN+rVV10. The polarisation by the tetragonal route, against spontaneous ones inferred from Y-doped HfO2 films: 12% off on 3 values (mark 20%). This met our marks. That polarisation, against √3 times the remanent one of (111) HfO2 films with Ce, Y or Zr: 2.1 times as large on 5 values (mark 20%); the changes are 46% off; 2 of 2 go the right way. This missed our marks. A remanent value counts only the part of a film that is polar and switches."], "agreement": {"margin": 0.3, "all methods": {"on_each_pair's_order": {"agree": 1, "disagree": 0}}}}]}